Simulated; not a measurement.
{"material": "amorphous Zn₇₀In₃₀ oxide", "family": "amorphous oxide semiconductors", "design": {"base": "Zn", "second": "In", "second_percent": 30, "third": null, "third_percent": 0, "fourth": null, "fourth_percent": 0}, "nominal_atomic_percent": {"In": 13.95, "O": 53.49, "Zn": 32.56}, "method": "One cell of this glass, which learned potentials quenched from the melt and DFT then relaxed. One cell's values scatter about the glass's. Springs kept the hot anions from pairing. So fast a quench leaves more disorder than a real glass has, and the composition may really crystallise or unmix. VASP then calculated the cells in r²SCAN+rVV10 at one k-point, without spin. A cell counts as relaxed if no force is over 0.15 eV/Å. A learned potential proposes how the ions follow a strain or a field, and directions in which it slides are pinned. That can leave one cell's modulus a fifth too high. The moduli are Voigt's averages, an upper bound. Neighbours are counted within 1.32 times the cation's usual distance to its three nearest anions, and their means are over the cations. The mean bond length averages each kind of bond's median. The formation energy is from the elements' crystals and molecules, whose runs had their own cutoff and k-meshes, with no correction. The electrons' responses are plain r²SCAN's. The spectrum is of independent electrons on a finer mesh, with the empty bands raised by HSE06's shift. Tauc's line is fitted where α is 30,000 to 200,000 per cm, and no gap is given where it ends well below the cells' lowest transitions. The index is at 633 nm, from ε∞ in a finite field, with that spectrum's dispersion.", "check_against_measurements": {"summary": "Against measurements on dense films and bulk glasses of oxides and oxynitrides, this method's mean error, and its root-mean-square error in a change, were: density 1% low and 5% (45 cases); Young's modulus 18% low and 21% (29 cases); index 1% high and 3% (34 cases); dielectric constant κ 3% low and 37% (76 cases); Tauc gap 13% low and 23% (31 cases, and 1 with no value). Over amorphous materials of all sorts, they were 1% high and 2% for 50 bond lengths, and 1% high and 13% for 53 coordination numbers. No formation energy or thermal conductivity was compared.", "properties": {"density": {"bar": "met", "least_change_taken_as_resolved": "12%"}, "Young's modulus": {"bar": "missed, with an error in a change of 21% (23% among films), against a bar of 11% and 64% for predicting no change", "least_change_taken_as_resolved": "26%"}, "refractive index": {"bar": "missed, with an error in a change of 4.1% among films, against a bar of 3.5% and 19% for predicting no change", "least_change_taken_as_resolved": "7%"}, "dielectric constant κ": {"bar": "missed, with an error in a change of 37% (45% among films), against a bar of 15% and 90% for predicting no change", "least_change_taken_as_resolved": "57%"}, "mean bond length": {"bar": "missed, with an error in a change of 2.7% among films, against a bar of 2% and 22% for predicting no change", "least_change_taken_as_resolved": "4%"}, "mean coordination number": {"bar": "missed, with an error in a change of 13% (15% among films), against a bar of 10% and 69% for predicting no change", "least_change_taken_as_resolved": "17%"}}}, "atoms_in_the_cell": {"In": 14, "O": 53, "Zn": 32}, "density_g_per_cm3": 6.037, "youngs_modulus_gpa": 88.272, "mean_coordination": 4.522, "mean_bond_length_angstrom": 2.045, "formation_energy_ev_per_atom": -1.598, "bulk_modulus_gpa": 91.379, "shear_modulus_gpa": 32.962, "failures": [], "structure_from_the_learned_potential": {"cubic_cell_side_angstrom": 10.822, "positions_angstrom": {"In": [[4.55, 4.928, 9.249], [2.854, 4.117, 3.638], [1.618, 0.702, 2.366], [6.387, 7.594, 0.751], [8.182, 7.605, 5.857], [10.39, 10.379, 4.889], [4.094, 1.228, 10.266], [4.377, 9.654, 2.056], [0.832, 1.431, 9.482], [9.423, 10.478, 1.295], [9.42, 5.767, 3.506], [1.291, 8.164, 2.794], [10.775, 4.816, 6.556], [7.77, 4.78, 0.288]], "O": [[5.95, 8.828, 8.431], [8.394, 9.411, 4.756], [8.937, 4.321, 2.061], [8.354, 10.802, 10.284], [3.617, 0.813, 1.433], [0.693, 9.4, 6.299], [4.701, 5.038, 4.592], [6.846, 2.466, 4.202], [2.495, 5.598, 10.028], [0.696, 0.11, 0.437], [3.544, 10.174, 6.227], [3.941, 2.244, 4.036], [4.8, 3.194, 7.013], [9.434, 5.305, 8.286], [10.026, 6.618, 5.364], [7.902, 2.846, 7.236], [0.179, 3.003, 7.746], [5.306, 9.52, 0.163], [0.658, 3.166, 10.621], [3.933, 3.293, 10.502], [7.597, 6.727, 3.973], [3.774, 5.771, 7.489], [10.625, 6.814, 2.129], [0.038, 9.869, 2.842], [1.251, 2.926, 2.551], [6.244, 5.443, 1.572], [2.555, 8.348, 1.123], [3.346, 4.932, 1.818], [6.496, 0.331, 6.554], [8.161, 8.756, 1.579], [0.872, 6.501, 7.451], [1.199, 0.997, 4.506], [10.463, 0.331, 8.255], [8.003, 6.791, 10.423], [9.247, 1.205, 5.371], [6.304, 2.437, 1.334], [6.043, 10.592, 3.261], [4.866, 6.828, 10.292], [6.927, 6.232, 7.007], [6.505, 4.362, 9.466], [8.832, 3.087, 10.483], [8.782, 8.275, 7.817], [5.295, 8.094, 5.47], [2.183, 7.291, 4.428], [2.648, 0.693, 8.897], [2.52, 8.69, 8.933], [9.363, 1.495, 2.219], [5.418, 7.886, 2.576], [5.946, 1.178, 9.38], [10.494, 8.372, 10.073], [2.848, 9.919, 3.445], [9.822, 3.997, 4.799], [1.75, 4.069, 5.426]], "Zn": [[5.339, 3.217, 5.146], [7.603, 4.622, 7.881], [3.175, 4.087, 6.655], [3.274, 6.612, 0.706], [10.159, 3.861, 9.3], [2.215, 4.05, 0.393], [3.104, 0.673, 4.936], [9.433, 9.738, 8.928], [1.42, 9.174, 10.514], [4.335, 8.576, 9.499], [10.192, 7.095, 8.574], [7.403, 1.852, 10.469], [5.124, 6.329, 6.174], [8.293, 2.963, 5.336], [9.555, 1.679, 7.26], [7.287, 0.344, 4.845], [9.521, 7.552, 0.739], [7.214, 7.344, 8.633], [5.266, 1.474, 2.746], [10.333, 3.004, 1.401], [5.818, 6.111, 3.414], [6.652, 10.167, 9.626], [0.877, 7.578, 5.826], [3.523, 8.613, 4.912], [7.859, 2.657, 2.545], [6.14, 1.889, 7.549], [7.144, 8.814, 3.32], [5.044, 3.96, 1.208], [5.433, 9.625, 6.674], [2.379, 6.785, 8.523], [0.338, 2.67, 4.401], [2.082, 10.079, 7.52]]}}, "structure_relaxed_by_dft": {"cubic_cell_side_angstrom": 10.775, "positions_angstrom": {"In": [[4.556, 4.842, 9.071], [2.861, 4.106, 3.591], [1.607, 0.695, 2.387], [6.373, 7.537, 0.753], [8.136, 7.561, 5.847], [10.288, 10.314, 4.844], [4.128, 1.176, 10.256], [4.349, 9.608, 2.048], [0.887, 1.456, 9.473], [9.368, 10.413, 1.311], [9.371, 5.713, 3.504], [1.318, 8.093, 2.793], [10.713, 4.783, 6.534], [7.796, 4.76, 0.27]], "O": [[5.944, 8.89, 8.333], [8.293, 9.362, 4.763], [8.927, 4.295, 2.043], [8.384, 10.754, 10.226], [3.601, 0.818, 1.466], [0.576, 9.296, 6.261], [4.654, 4.986, 4.629], [6.775, 2.582, 4.138], [2.562, 5.554, 9.946], [0.695, 0.136, 0.463], [3.402, 10.035, 6.244], [3.882, 2.22, 4.075], [4.744, 3.37, 7.15], [9.395, 5.273, 8.266], [9.972, 6.572, 5.339], [7.88, 2.78, 7.249], [0.204, 2.981, 7.722], [5.261, 9.493, 0.141], [0.69, 3.183, 10.603], [3.944, 3.248, 10.401], [7.539, 6.651, 3.969], [3.784, 5.931, 7.423], [10.609, 6.742, 2.138], [0.026, 9.769, 2.825], [1.27, 2.91, 2.56], [6.258, 5.405, 1.546], [2.581, 8.3, 1.121], [3.391, 4.92, 1.788], [5.93, 0.678, 6.164], [8.1, 8.696, 1.593], [0.858, 6.455, 7.42], [1.146, 0.968, 4.52], [10.573, 0.287, 8.198], [8.002, 6.76, 10.368], [9.079, 1.114, 5.422], [6.282, 2.385, 1.297], [6.032, 10.536, 3.177], [4.939, 6.806, 10.137], [6.904, 6.189, 6.996], [6.503, 4.288, 9.456], [8.851, 3.043, 10.451], [8.717, 8.251, 7.798], [5.393, 8.161, 5.399], [2.23, 7.174, 4.402], [2.673, 0.668, 8.894], [2.487, 8.674, 8.911], [9.333, 1.46, 2.268], [5.327, 7.793, 2.541], [5.96, 1.128, 9.315], [10.471, 8.335, 10.054], [2.819, 9.845, 3.451], [9.754, 3.94, 4.802], [1.71, 4.107, 5.36]], "Zn": [[5.272, 3.093, 5.247], [7.584, 4.576, 7.86], [3.182, 4.315, 6.509], [3.357, 6.596, 0.646], [10.17, 3.871, 9.288], [2.263, 4.039, 0.38], [3.077, 0.635, 4.967], [9.462, 9.694, 8.866], [1.434, 9.164, 10.497], [4.322, 8.565, 9.384], [10.137, 7.073, 8.548], [7.393, 1.855, 10.394], [5.147, 6.39, 6.104], [8.219, 2.908, 5.33], [9.572, 1.647, 7.248], [7.213, 0.33, 4.808], [9.499, 7.508, 0.763], [7.128, 7.324, 8.61], [5.239, 1.498, 2.779], [10.309, 2.963, 1.413], [5.776, 5.994, 3.382], [6.681, 10.089, 9.659], [0.902, 7.506, 5.774], [3.538, 8.538, 4.9], [7.826, 2.648, 2.519], [6.078, 1.947, 7.57], [7.029, 8.713, 3.357], [5.067, 3.93, 1.114], [5.335, 9.714, 6.647], [2.348, 6.79, 8.501], [0.378, 2.685, 4.401], [1.914, 10.036, 7.514]]}}, "run_times": ["melt and quench on the learned potential PET-MAD-S 1.6 (with VASP's single points, to correct its pressure), 6 runs (99 to 101 atoms): 2,963 to 4,741 s each on 16 vCPUs (AMD EPYC).", "r²SCAN+rVV10 relaxation in VASP, 6 runs (99 to 101 atoms): 772 to 3,770 s each on 16 vCPUs (AMD EPYC, Intel Xeon).", "r²SCAN response to a field in VASP, 4 runs (99 to 101 atoms): 1,442 to 5,661 s each on 16 vCPUs (AMD EPYC, Intel Xeon).", "r²SCAN+rVV10 force constants in VASP, 4 runs (99 to 101 atoms): 1,260 to 2,237 s each on 16 vCPUs (AMD EPYC, Intel Xeon).", "r²SCAN+rVV10 elastic constants in VASP, 6 runs (99 to 101 atoms): 2,225 to 3,474 s each on 16 vCPUs (AMD EPYC, Intel Xeon).", "HSE06 levels in VASP, 4 runs (99 to 101 atoms): 221 to 447 s each on 16 vCPUs (AMD EPYC, Intel Xeon).", "r²SCAN optical spectrum in VASP, 4 runs (99 to 101 atoms): 1,137 to 3,529 s each on 16 vCPUs (AMD EPYC, Intel Xeon).", "r²SCAN response to a field in VASP (again, by damped steps, as the Born charges had missed their sum rule) (101 atoms): 6,848 s on 16 vCPUs (AMD EPYC)."]}